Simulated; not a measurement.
{"material": "amorphous SiO₂/largely crystalline HfO₂ with an oxide layer of 75% Te and 25% Zr", "family": "dipole layers between amorphous silica and largely crystalline hafnia", "design": {"dopant": "Te", "codopant": "Zr", "share": 25}, "added_cations_1e14_per_cm2": {"Te": 5.44, "Zr": 1.81}, "method": "Learned potentials made this structure. NEP89 quenched the two films, and PET-MAD relaxed them, and then, with every mass set to 25 u, melted the middle of the stack at 5000 K, held it at 3200 K for 4.5 ps, cooled it to 1400 K in 9 ps and then to 100 K, and relaxed it. r²SCAN at 500 eV (PAW, Γ point, dipole correction) then relaxed it for up to 12 steps, towards 0.12 eV/Å. Atoms tagged 0 stayed where the potentials put them, and those tagged 2 moved as one body. The undoped stacks' and crystalline oxides' values were calculated beforehand in the DFT code, with the same PAW files. A threshold shift is the vacuum step of a blank, which is the same stack with a layer of HfO₂, less this stack's.", "check_against_measurements": "This method missed its check: for six elements, differences between mean shifts were 0.32 V off, where 0.25 was allowed and predicting no change gives 0.44. That supports a large change's direction, and not its size. The other quantities are unchecked. No measured shift was compared for Te. No measured shift was compared for Zr.", "limits": "There is no silicon channel, gate metal or fixed charge, and the layer was put at the interface by hand. The potentials have no explicit long-range electrostatics. PET-MAD's energies favour large dipoles more than r²SCAN's do, so it probably exaggerates differences between layers. The slab's free faces can set its gap. The melt's height is fixed by an assumed volume for each oxide, which the added thickness mostly repeats.", "note": "This is one small glass. Its step scatters from glass to glass by 0.6 to 1.2 V, depending on the layer, so only the mean of many is a prediction. A state's shares are as the DFT code divides it among the atoms, and another division would give other shares.", "zero_of_the_shifts": "The blank only adds HfO₂ to HfO₂, which should shift nothing, yet its vacuum step lies 0.26 ± 0.05 V from that of the stack with no layer, for an unknown cause. So the zero of these shifts is unsure by about that much, and those from the blank were mostly more negative than the measured ones.", "threshold_shift_of_all_cells_V": {"mean": -0.697, "standard_error": 0.067, "cells": 126, "mean_from_the_stack_with_no_layer": -0.439}, "r2SCAN": {"vacuum_step_hafnia_less_silica_eV": -0.185, "slab_gap_eV": 3.112, "highest_filled_state_shares": {"Si": 0.0, "O": 0.95, "Hf": 0.05, "Te": 0.0, "Zr": 0.0}, "lowest_empty_state_shares": {"Si": 0.02, "O": 0.42, "Hf": 0.02, "Te": 0.52, "Zr": 0.02}, "threshold_shift_V": -1.836, "largest_force_left_eV_per_angstrom": 0.097, "dopants": {"Te": {"effective_coordination_number": 3.3, "oxygen_bond_angstrom": 1.911, "share_of_its_oxygens_on_Si": 0.32, "share_of_its_oxygens_on_Hf": 0.42}, "Zr": {"effective_coordination_number": 6.04, "oxygen_bond_angstrom": 2.108, "share_of_its_oxygens_on_Si": 0.0, "share_of_its_oxygens_on_Hf": 0.75}}, "Si_O_Si_bridges": 45, "oxygens_on_one_Si": 6, "O_O_bonds": 0}, "structure_from_the_learned_potentials": {"cell_angstrom": [10.5, 10.5, 30.0], "elements": "Si O O Si O O Si O O O O O O O O O O O Si Si O Si O O O O Si Si O O Si O O Si Si O Si O Si Si O O O O Si Si O O O O O O O Si Si O O O Si Si Si O O Si O O O Si O O O Si O Hf Hf O Hf O O O Hf O O Hf O O O O O O Hf Hf Hf O O O O Hf O Hf Hf O O Hf Hf O O Hf O Hf Hf O Hf O Hf O Hf O O O O O Hf O O Hf O O O Hf O O O O O O O O O O O Hf O Hf O O Te O O Zr Te O O Te O O O Te Te Zr O O Te O O O O O", "tags": "110110010111001001101111011001000100010100000111100100100011011010001010111222122112212221121211222211121221122221121111221122121121211221221112111111111111111111111111", "positions_angstrom": [[3.966, 9.802, 11.6], [3.415, 6.676, 9.911], [6.627, 9.704, 5.495], [9.194, 1.705, 11.906], [8.533, 6.837, 14.319], [6.718, 4.893, 7.689], [4.509, 2.993, 8.402], [5.876, 2.943, 9.271], [7.6, 8.615, 7.787], [0.033, 0.826, 12.315], [6.917, 6.344, 12.07], [6.708, 9.291, 10.297], [5.556, 5.339, 5.352], [1.045, 4.351, 6.012], [4.027, 9.853, 9.988], [8.348, 3.036, 8.352], [1.243, 9.675, 5.626], [7.62, 4.551, 10.312], [0.516, 6.056, 11.013], [0.204, 8.68, 6.402], [3.704, 8.258, 12.025], [6.906, 9.972, 11.763], [2.743, 0.217, 12.176], [0.488, 7.292, 9.975], [4.457, 6.346, 7.471], [7.9, 0.755, 11.649], [3.288, 6.781, 11.523], [7.862, 9.688, 6.572], [9.864, 2.401, 6.315], [0.863, 4.605, 10.403], [4.021, 10.445, 8.512], [7.293, 3.114, 5.904], [2.915, 6.08, 5.379], [0.621, 3.072, 9.954], [3.371, 5.82, 8.534], [4.822, 3.277, 6.822], [7.117, 3.914, 8.933], [9.178, 9.254, 9.929], [1.555, 5.878, 6.268], [8.017, 5.967, 10.975], [3.652, 4.265, 8.952], [3.831, 10.454, 5.391], [1.917, 5.953, 7.849], [3.85, 1.557, 8.601], [6.113, 4.17, 6.35], [1.375, 0.612, 11.392], [7.926, 6.989, 9.735], [9.765, 10.493, 17.097], [5.375, 10.341, 12.209], [1.891, 1.73, 6.244], [5.171, 9.845, 7.53], [1.67, 2.016, 10.621], [8.015, 0.734, 7.06], [0.844, 2.901, 6.749], [7.384, 7.944, 14.146], [9.223, 9.119, 5.894], [2.683, 10.059, 7.676], [0.941, 3.118, 8.362], [0.195, 8.827, 9.587], [7.819, 8.552, 9.385], [2.395, 0.167, 6.189], [1.765, 6.414, 12.006], [7.52, 8.929, 12.842], [8.362, 2.306, 6.881], [1.132, 9.876, 10.366], [4.749, 7.971, 5.472], [0.517, 7.113, 6.011], [4.431, 6.442, 5.857], [9.516, 5.944, 11.631], [0.293, 8.938, 8.009], [9.688, 2.552, 10.593], [5.069, 9.499, 5.931], [2.403, 0.402, 20.792], [6.23, 2.176, 17.072], [9.136, 0.373, 19.199], [3.747, 9.15, 22.829], [4.865, 7.402, 23.118], [6.23, 0.399, 24.59], [7.984, 9.126, 18.994], [3.746, 5.656, 22.829], [4.862, 0.401, 23.115], [8.982, 7.196, 17.118], [7.34, 0.726, 16.442], [7.528, 9.145, 24.218], [3.747, 2.153, 22.827], [10.4, 7.393, 20.924], [8.998, 5.648, 22.83], [6.274, 2.145, 22.632], [8.672, 0.395, 24.64], [2.71, 5.627, 18.898], [9.076, 7.298, 19.21], [2.28, 9.149, 24.222], [1.306, 5.696, 20.456], [3.423, 3.903, 24.642], [2.379, 3.931, 20.746], [8.671, 2.692, 13.106], [8.672, 3.894, 24.639], [4.862, 3.904, 23.115], [8.677, 7.397, 24.646], [7.525, 2.144, 24.216], [6.562, 2.168, 20.552], [5.886, 7.183, 14.242], [4.17, 5.076, 14.728], [2.277, 2.151, 24.217], [3.989, 7.348, 19.131], [0.981, 3.902, 24.591], [8.999, 9.145, 22.829], [1.296, 9.169, 20.53], [5.187, 5.68, 19.019], [10.116, 7.397, 23.121], [10.112, 3.896, 23.116], [1.028, 9.14, 22.638], [7.527, 5.646, 24.218], [2.589, 9.992, 15.896], [6.579, 9.123, 20.52], [3.429, 7.404, 24.648], [1.29, 2.168, 20.496], [5.145, 7.34, 20.96], [4.739, 0.487, 17.249], [7.673, 0.474, 20.637], [6.276, 9.143, 22.634], [6.235, 7.397, 24.592], [3.848, 3.972, 19.286], [10.38, 3.88, 21.006], [6.231, 3.9, 24.59], [2.277, 5.652, 24.221], [5.148, 0.506, 20.991], [1.024, 2.145, 22.634], [5.119, 3.892, 20.941], [9.13, 3.899, 19.405], [6.275, 5.647, 22.633], [2.503, 9.443, 18.704], [1.025, 5.645, 22.636], [2.454, 7.492, 20.538], [10.346, 0.34, 20.906], [3.423, 0.403, 24.64], [8.997, 2.144, 22.826], [10.307, 8.838, 15.239], [0.986, 7.396, 24.597], [0.981, 0.401, 24.591], [7.799, 2.285, 18.682], [6.526, 5.645, 20.522], [10.493, 9.102, 18.972], [10.113, 0.396, 23.116], [4.308, 5.692, 12.185], [2.732, 2.187, 18.971], [9.032, 3.542, 14.857], [5.076, 9.16, 19.23], [10.34, 2.164, 19.061], [3.905, 0.455, 19.326], [5.723, 5.458, 13.425], [10.406, 5.538, 19.032], [7.437, 8.958, 15.42], [10.125, 6.95, 15.678], [5.294, 2.183, 18.978], [9.993, 2.176, 15.574], [7.698, 3.84, 20.844], [8.769, 10.442, 15.46], [4.416, 9.5, 16.049], [1.104, 9.305, 17.132], [1.185, 7.406, 16.887], [7.468, 3.482, 15.91], [3.676, 3.434, 15.538], [4.209, 7.958, 17.084], [7.664, 7.361, 20.73], [5.106, 2.309, 15.147], [7.923, 5.539, 19.006], [4.494, 3.729, 17.204]]}, "structure_after_r2SCAN": {"cell_angstrom": [10.5, 10.5, 30.0], "elements": "Si O O Si O O Si O O O O O O O O O O O Si Si O Si O O O O Si Si O O Si O O Si Si O Si O Si Si O O O O Si Si O O O O O O O Si Si O O O Si Si Si O O Si O O O Si O O O Si O Hf Hf O Hf O O O Hf O O Hf O O O O O O Hf Hf Hf O O O O Hf O Hf Hf O O Hf Hf O O Hf O Hf Hf O Hf O Hf O Hf O O O O O Hf O O Hf O O O Hf O O O O O O O O O O O Hf O Hf O O Te O O Zr Te O O Te O O O Te Te Zr O O Te O O O O O", "tags": "110110010111001001101111011001000100010100000111100100100011011010001010111222122112212221121211222211121221122221121111221122121121211221221112111111111111111111111111", "positions_angstrom": [[3.981, 9.838, 11.596], [3.433, 6.68, 9.907], [6.627, 9.704, 5.495], [9.204, 1.775, 11.867], [8.753, 7.062, 14.276], [6.718, 4.893, 7.689], [4.509, 2.993, 8.402], [5.878, 2.942, 9.264], [7.6, 8.615, 7.787], [0.036, 0.886, 12.281], [7.035, 6.391, 12.098], [6.723, 9.312, 10.282], [5.556, 5.339, 5.352], [1.045, 4.351, 6.012], [4.034, 9.855, 9.981], [8.348, 3.036, 8.352], [1.243, 9.675, 5.626], [7.614, 4.579, 10.299], [0.583, 6.086, 11.014], [0.204, 8.68, 6.402], [3.708, 8.3, 12.019], [6.935, 10.045, 11.726], [2.755, 0.251, 12.164], [0.545, 7.362, 10.027], [4.457, 6.346, 7.471], [7.902, 0.846, 11.562], [3.351, 6.804, 11.528], [7.862, 9.688, 6.572], [9.864, 2.401, 6.315], [0.946, 4.66, 10.356], [4.021, 10.445, 8.512], [7.293, 3.114, 5.904], [2.915, 6.08, 5.379], [0.669, 3.122, 9.956], [3.371, 5.82, 8.534], [4.822, 3.277, 6.822], [7.117, 3.914, 8.933], [9.191, 9.292, 9.916], [1.555, 5.878, 6.268], [8.071, 5.978, 10.966], [3.652, 4.265, 8.952], [3.831, 10.454, 5.391], [1.917, 5.953, 7.849], [3.85, 1.557, 8.601], [6.113, 4.17, 6.35], [1.392, 0.666, 11.384], [7.99, 7.007, 9.729], [9.926, 10.752, 16.958], [5.397, 10.389, 12.177], [1.891, 1.73, 6.244], [5.171, 9.845, 7.53], [1.714, 2.077, 10.638], [8.015, 0.734, 7.06], [0.844, 2.901, 6.749], [7.552, 8.108, 14.147], [9.223, 9.119, 5.894], [2.683, 10.059, 7.676], [0.941, 3.118, 8.362], [0.212, 8.874, 9.595], [7.839, 8.566, 9.387], [2.395, 0.167, 6.189], [1.835, 6.401, 12.021], [7.603, 9.048, 12.802], [8.362, 2.306, 6.881], [1.142, 9.961, 10.325], [4.749, 7.971, 5.472], [0.517, 7.113, 6.011], [4.431, 6.442, 5.857], [9.579, 5.909, 11.599], [0.293, 8.938, 8.009], [9.728, 2.63, 10.571], [5.069, 9.499, 5.931], [2.678, 0.711, 20.704], [6.448, 2.466, 16.963], [9.381, 0.666, 19.093], [4.025, 9.454, 22.715], [5.143, 7.705, 23.004], [6.508, 0.702, 24.477], [8.208, 9.426, 18.884], [4.024, 5.959, 22.716], [5.14, 0.704, 23.002], [9.252, 7.481, 17.027], [7.5, 1.024, 16.221], [7.806, 9.448, 24.105], [4.025, 2.456, 22.714], [10.668, 7.694, 20.801], [9.276, 5.951, 22.716], [6.552, 2.448, 22.518], [8.95, 0.698, 24.527], [2.966, 5.912, 18.793], [9.326, 7.605, 19.118], [2.558, 9.452, 24.109], [1.563, 5.997, 20.34], [3.701, 4.206, 24.528], [2.645, 4.231, 20.655], [8.678, 2.765, 13.053], [8.95, 4.197, 24.526], [5.14, 4.207, 23.002], [8.955, 7.7, 24.533], [7.803, 2.448, 24.103], [6.816, 2.466, 20.442], [6.066, 7.327, 14.265], [4.197, 5.323, 14.689], [2.555, 2.454, 24.104], [4.254, 7.62, 19.018], [1.259, 4.205, 24.478], [9.277, 9.448, 22.715], [1.551, 9.489, 20.412], [5.453, 5.972, 18.907], [10.394, 7.7, 23.007], [10.39, 4.2, 23.003], [1.306, 9.443, 22.525], [7.805, 5.949, 24.105], [2.803, 10.282, 15.772], [6.815, 9.428, 20.406], [3.707, 7.707, 24.535], [1.543, 2.47, 20.387], [5.413, 7.639, 20.837], [4.941, 0.777, 17.136], [7.943, 0.785, 20.519], [6.554, 9.446, 22.521], [6.513, 7.7, 24.478], [4.103, 4.265, 19.207], [10.651, 4.186, 20.877], [6.509, 4.203, 24.476], [2.555, 5.955, 24.108], [5.421, 0.803, 20.875], [1.302, 2.448, 22.52], [5.396, 4.188, 20.832], [9.39, 4.199, 19.283], [6.553, 5.95, 22.52], [2.692, 9.83, 18.566], [1.303, 5.948, 22.522], [2.713, 7.814, 20.385], [10.615, 0.64, 20.786], [3.701, 0.706, 24.527], [9.274, 2.447, 22.712], [10.518, 9.07, 15.127], [1.264, 7.699, 24.483], [1.259, 0.704, 24.478], [8.027, 2.576, 18.514], [6.795, 5.944, 20.413], [10.719, 9.403, 18.859], [10.391, 0.699, 23.003], [4.459, 5.799, 12.159], [2.966, 2.497, 18.863], [9.15, 3.788, 14.672], [5.294, 9.462, 19.127], [10.58, 2.449, 18.949], [4.144, 0.757, 19.225], [5.819, 5.6, 13.481], [10.67, 5.831, 18.906], [7.637, 9.176, 15.379], [10.384, 7.208, 15.602], [5.528, 2.47, 18.869], [10.12, 2.469, 15.436], [7.971, 4.123, 20.714], [8.936, 10.669, 15.337], [4.615, 9.804, 15.945], [1.306, 9.604, 17.012], [1.438, 7.707, 16.778], [7.604, 3.787, 15.739], [3.785, 3.68, 15.544], [4.414, 8.278, 16.985], [7.922, 7.669, 20.626], [5.206, 2.611, 15.046], [8.185, 5.845, 18.903], [4.715, 4.036, 17.119]]}, "run_times": ["melt and quench of 2 cells with the learned potential PET-MAD, 64 runs (168 atoms): 2,189 to 7,628 s each on 4 vCPUs (AMD EPYC, Intel Xeon).", "r²SCAN relaxation, 128 runs (168 atoms): 124 to 956 s each on 16 vCPUs (AMD EPYC, Intel Xeon).", "HSE06 single point, 3 runs (168 atoms): 392 to 545 s each on 16 vCPUs (AMD EPYC)."]}